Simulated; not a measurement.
{"material": "amorphous Sc₀.₈Nb₀.₂O₁.₂₄N₀.₃₁ on 4H-SiC", "family": "amorphous insulators on GaN and silicon carbide", "design": {"channel": "4H-SiC", "host": "Sc", "guest": "Nb", "share": 0.2, "nitrogen": 0.2}, "what": "one cell of amorphous Sc₀.₈Nb₀.₂O₁.₂₄N₀.₃₁", "formula": "Nb8Sc32N12O50", "method": "Quenched from the melt with the learned potential PET-MAD, which also gave the vibrations, and relaxed with its cell in r²SCAN (our DFT code). The gap with vibrations is from one snapshot, so its difference from the gap at rest is noisy. A gap is at Γ. It passes over one filled level for every 20 anions, and up to as many empty ones that are spread over fewer than ten atoms. The optical permittivity is from r²SCAN in VASP.", "check_against_measurements": {"summary": "Barriers for holes were compared with 18 photoemission values from three groups, mostly of simple oxides on GaN. A change of insulator within one group's values was 0.63 eV off, against 1.03 eV for predicting no change, but among the metal oxides alone it was hardly better than predicting no change. Barriers for electrons failed the same check (1.6 eV off, no better than no change), and oxynitrides, the interface's own dipole and the other properties are unchecked.", "properties": {"barrier for holes": {"bar": "missed, with an error in a change of 0.63 eV, where 0.5 was allowed and predicting no change gives 1.03", "least_change_taken_as_resolved": "0.65 eV"}}, "failed": {"barrier for electrons": "an error in a change of 1.63 eV, against a bar of 0.50 and 1.60 for predicting no change"}}, "known_limit": "Against 12 measured cases on GaN and SiC, ten of this method's conduction edges were within about 0.8 eV, as often high as low. MgO's was about 3 eV too low, and that of an oxide of Al and Ti 1.5 eV too high. So a change in the barrier for electrons between insulators was no better than predicting none.", "caveats": ["By our own rule, a cell is partly crystallised if its cations' strongest Bragg peak is over half a perfect crystal's. Glassy ones have 0.15 to 0.4 of it, and some lie between.", "The hybrid's gaps of these glasses can miss those of real films by about 2 eV either way. Silica's is 9.9 eV against a measured 8.9 (Afanas'ev and Stesmans, 2000), and MgO's barriers on GaN are 2.3 eV for holes and 0.1 for electrons, against a measured 1.2 and 2.8 (Supardan and colleagues, 2019)."], "quench_ps": 14.7, "partly_crystallised": false, "gap_ev": {"r2scan": 3.206, "hse06": 4.139, "dielectric_dependent_pbe0": 4.613, "dielectric_dependent_pbe0_with_vibrations": 4.542}, "cations": {"Nb": {"anions_around": 5.125, "median_bond_angstrom": 1.965}, "Sc": {"anions_around": 5.5, "median_bond_angstrom": 2.109}}, "largest_force_left_ev_angstrom": 0.043, "structure_from_learned_potential": {"lattice_angstrom": [[11.177, 0.0, 0.0], [0.0, 11.177, 0.0], [0.0, 0.0, 11.177]], "sites_fractional": [["Nb", 0.0478, 0.0773, 0.2695], ["Sc", 0.8086, 0.9423, 0.2112], ["O", 0.3556, 0.328, 0.7688], ["Sc", 0.9525, 0.3193, 0.7878], ["Sc", 0.1162, 0.8445, 0.4688], ["O", 0.2485, 0.4404, 0.5657], ["O", 0.249, 0.3484, 0.3235], ["Sc", 0.594, 0.9172, 0.0477], ["O", 0.1334, 0.1985, 0.1848], ["O", 0.6038, 0.2385, 0.7736], ["Nb", 0.3399, 0.3728, 0.9262], ["N", 0.9477, 0.9214, 0.8816], ["O", 0.5799, 0.6521, 0.3075], ["Sc", 0.7796, 0.8445, 0.8775], ["Sc", 0.925, 0.5765, 0.8661], ["Sc", 0.0923, 0.5283, 0.5786], ["Sc", 0.7503, 0.6655, 0.1255], ["Sc", 0.9656, 0.0982, 0.9385], ["O", 0.856, 0.1693, 0.815], ["N", 0.5445, 0.018, 0.6487], ["Sc", 0.3156, 0.7103, 0.6233], ["O", 0.3828, 0.4042, 0.1288], ["O", 0.0513, 0.4832, 0.7622], ["O", 0.8562, 0.7077, 0.7616], ["N", 0.2873, 0.1277, 0.5945], ["Sc", 0.6529, 0.3858, 0.8512], ["O", 0.8967, 0.3456, 0.2439], ["N", 0.1384, 0.6895, 0.6665], ["Nb", 0.1363, 0.0969, 0.6769], ["O", 0.6919, 0.3579, 0.034], ["Sc", 0.8938, 0.1486, 0.5004], ["Sc", 0.3811, 0.9624, 0.5536], ["N", 0.0713, 0.9531, 0.6157], ["Sc", 0.3411, 0.8033, 0.0924], ["Sc", 0.5032, 0.0229, 0.2721], ["O", 0.9672, 0.0202, 0.1165], ["O", 0.7594, 0.2767, 0.4807], ["O", 0.8919, 0.0505, 0.341], ["N", 0.6553, 0.9773, 0.875], ["Sc", 0.565, 0.4439, 0.1242], ["Sc", 0.1912, 0.6045, 0.8371], ["O", 0.1417, 0.9564, 0.3248], ["O", 0.8658, 0.557, 0.0348], ["O", 0.8197, 0.5896, 0.2901], ["Sc", 0.3158, 0.2374, 0.1919], ["O", 0.0935, 0.5171, 0.204], ["O", 0.6283, 0.097, 0.4005], ["O", 0.2878, 0.8168, 0.4728], ["O", 0.8179, 0.4424, 0.803], ["O", 0.7649, 0.5589, 0.5188], ["Sc", 0.2998, 0.2884, 0.4813], ["O", 0.6091, 0.7479, 0.7977], ["Sc", 0.8652, 0.3776, 0.0742], ["Sc", 0.0279, 0.8454, 0.0283], ["O", 0.0583, 0.7026, 0.9098], ["O", 0.6528, 0.0279, 0.1724], ["Sc", 0.4878, 0.6402, 0.9001], ["O", 0.4368, 0.1953, 0.3244], ["N", 0.7572, 0.8292, 0.0587], ["Sc", 0.7048, 0.6326, 0.6765], ["O", 0.4316, 0.6182, 0.5163], ["O", 0.4576, 0.8325, 0.9504], ["O", 0.6552, 0.7646, 0.5592], ["O", 0.4059, 0.0553, 0.8526], ["O", 0.9744, 0.2928, 0.965], ["O", 0.0194, 0.219, 0.6406], ["O", 0.3644, 0.0612, 0.1245], ["Nb", 0.5132, 0.9013, 0.7828], ["Sc", 0.4342, 0.4786, 0.628], ["Sc", 0.7105, 0.0951, 0.7462], ["Sc", 0.0703, 0.35, 0.3058], ["O", 0.3598, 0.5891, 0.7662], ["N", 0.1467, 0.0991, 0.8563], ["O", 0.5868, 0.5117, 0.7326], ["O", 0.0513, 0.6808, 0.4316], ["N", 0.4814, 0.3088, 0.541], ["O", 0.2041, 0.4599, 0.9585], ["O", 0.2989, 0.2301, 0.0001], ["O", 0.2054, 0.9074, 0.0187], ["O", 0.627, 0.3823, 0.3021], ["Sc", 0.425, 0.7393, 0.3588], ["Nb", 0.9918, 0.6333, 0.2806], ["Nb", 0.7043, 0.6908, 0.4097], ["Sc", 0.2615, 0.5423, 0.1383], ["N", 0.7615, 0.8359, 0.3561], ["O", 0.0534, 0.1921, 0.403], ["O", 0.4768, 0.8561, 0.1927], ["O", 0.9918, 0.446, 0.4417], ["N", 0.3678, 0.8602, 0.7039], ["O", 0.4925, 0.9094, 0.4189], ["Sc", 0.6651, 0.9464, 0.5007], ["Nb", 0.282, 0.0553, 0.9608], ["N", 0.9767, 0.7659, 0.1917], ["O", 0.32, 0.6481, 0.998], ["Nb", 0.5869, 0.2604, 0.4147], ["Sc", 0.0209, 0.8145, 0.7452], ["Sc", 0.8165, 0.4247, 0.3933], ["Sc", 0.4514, 0.1831, 0.6974], ["O", 0.3052, 0.6849, 0.2337], ["O", 0.494, 0.445, 0.9376], ["O", 0.5979, 0.6066, 0.0549], ["O", 0.7948, 0.0337, 0.5931]]}, "structure_after_r2scan": {"lattice_angstrom": [[11.287, 0.288, 0.042], [0.288, 11.167, 0.21], [0.042, 0.21, 10.999]], "sites_fractional": [["Nb", 0.0433, 0.0779, 0.2654], ["Sc", 0.8096, 0.9335, 0.2129], ["O", 0.3537, 0.3294, 0.7626], ["Sc", 0.9492, 0.3355, 0.7764], ["Sc", 0.1223, 0.8383, 0.4773], ["O", 0.2557, 0.4473, 0.555], ["O", 0.2466, 0.3618, 0.3066], ["Sc", 0.5823, 0.9183, 0.0554], ["O", 0.132, 0.2002, 0.183], ["O", 0.5935, 0.2302, 0.7724], ["Nb", 0.3399, 0.3761, 0.9212], ["N", 0.9325, 0.9311, 0.8808], ["O", 0.5999, 0.6663, 0.3071], ["Sc", 0.775, 0.8361, 0.8928], ["Sc", 0.9305, 0.5825, 0.8729], ["Sc", 0.1002, 0.538, 0.5709], ["Sc", 0.7227, 0.6527, 0.14], ["Sc", 0.9567, 0.1076, 0.9289], ["O", 0.8327, 0.1993, 0.8154], ["N", 0.5448, 0.0131, 0.6515], ["Sc", 0.3232, 0.7107, 0.6239], ["O", 0.3835, 0.389, 0.1152], ["O", 0.0515, 0.4936, 0.7571], ["O", 0.8587, 0.7156, 0.7659], ["N", 0.2872, 0.132, 0.5876], ["Sc", 0.6636, 0.3685, 0.8406], ["O", 0.898, 0.3527, 0.2464], ["N", 0.1419, 0.7039, 0.6571], ["Nb", 0.1356, 0.1016, 0.6692], ["O", 0.7018, 0.3449, 0.0254], ["Sc", 0.8967, 0.1377, 0.5034], ["Sc", 0.3839, 0.9628, 0.5532], ["N", 0.0677, 0.9645, 0.6095], ["Sc", 0.3404, 0.7938, 0.0975], ["Sc", 0.5012, 0.0245, 0.2779], ["O", 0.9655, 0.0308, 0.1081], ["O", 0.7607, 0.2767, 0.4803], ["O", 0.8898, 0.0537, 0.3377], ["N", 0.6491, 0.9698, 0.881], ["Sc", 0.5629, 0.4197, 0.1107], ["Sc", 0.1902, 0.6103, 0.8358], ["O", 0.1359, 0.9517, 0.3215], ["O", 0.8538, 0.5584, 0.0377], ["O", 0.8258, 0.5948, 0.2958], ["Sc", 0.3115, 0.2327, 0.1845], ["O", 0.0896, 0.5261, 0.1981], ["O", 0.6298, 0.0957, 0.4015], ["O", 0.2955, 0.823, 0.4715], ["O", 0.8154, 0.4658, 0.7966], ["O", 0.7791, 0.5593, 0.5275], ["Sc", 0.312, 0.2934, 0.468], ["O", 0.6125, 0.7347, 0.8108], ["Sc", 0.8653, 0.3786, 0.0719], ["Sc", 0.0354, 0.8578, 0.0253], ["O", 0.0583, 0.7133, 0.9077], ["O", 0.6482, 0.0228, 0.1776], ["Sc", 0.483, 0.6336, 0.9063], ["O", 0.4285, 0.1953, 0.3268], ["N", 0.7395, 0.8181, 0.0743], ["Sc", 0.7138, 0.6181, 0.6916], ["O", 0.4402, 0.6187, 0.5153], ["O", 0.4559, 0.8264, 0.9573], ["O", 0.6575, 0.7621, 0.5728], ["O", 0.4032, 0.05, 0.8502], ["O", 0.9754, 0.3012, 0.9539], ["O", 0.011, 0.2228, 0.6395], ["O", 0.3696, 0.0644, 0.12], ["Nb", 0.5161, 0.8928, 0.7852], ["Sc", 0.4379, 0.4724, 0.6275], ["Sc", 0.7091, 0.0904, 0.7536], ["Sc", 0.07, 0.3487, 0.3032], ["O", 0.359, 0.5826, 0.7693], ["N", 0.1413, 0.0937, 0.8505], ["O", 0.5911, 0.4996, 0.721], ["O", 0.0585, 0.6807, 0.4267], ["N", 0.4853, 0.3071, 0.5371], ["O", 0.2022, 0.4641, 0.9563], ["O", 0.2866, 0.2312, 0.9877], ["O", 0.2087, 0.9106, 0.0264], ["O", 0.6169, 0.3769, 0.2891], ["Sc", 0.4327, 0.7399, 0.3599], ["Nb", 0.9905, 0.6435, 0.2765], ["Nb", 0.7135, 0.6974, 0.423], ["Sc", 0.2645, 0.5317, 0.1533], ["N", 0.7776, 0.8392, 0.3746], ["O", 0.0488, 0.1886, 0.4013], ["O", 0.4656, 0.8563, 0.2017], ["O", 0.9993, 0.4449, 0.4447], ["N", 0.3741, 0.8545, 0.7069], ["O", 0.5025, 0.9071, 0.4249], ["Sc", 0.6691, 0.9453, 0.51], ["Nb", 0.2797, 0.0579, 0.9586], ["N", 0.9756, 0.781, 0.1869], ["O", 0.3192, 0.6419, 0.0028], ["Nb", 0.5958, 0.2599, 0.4142], ["Sc", 0.0092, 0.8255, 0.7433], ["Sc", 0.8295, 0.4288, 0.4031], ["Sc", 0.4468, 0.1784, 0.698], ["O", 0.3164, 0.6701, 0.242], ["O", 0.4998, 0.4316, 0.9264], ["O", 0.5805, 0.5907, 0.0624], ["O", 0.7954, 0.0289, 0.6013]]}, "run_times": ["r²SCAN and HSE06 on the channel's crystal in our DFT code (8 atoms): 8 s on 16 vCPUs (Intel Xeon).", "melt, quench and vibrations of the glass with PET-MAD, 6 runs (102 atoms): 1,617 to 5,100 s each on 4 vCPUs (AMD EPYC).", "r²SCAN relaxation of the glass in our DFT code, 6 runs (102 atoms): 180 to 276 s each on 16 vCPUs (AMD EPYC, Intel Xeon).", "levels of the glass in our DFT code, once with HSE06 and twice with dielectric-dependent PBE0, 6 runs (102 atoms): 249 to 385 s each on 16 vCPUs (AMD EPYC, Intel Xeon).", "melt and quench of the insulator on the channel with PET-MAD, 10 runs (281 atoms): 1,028 to 2,969 s each on 16 vCPUs (AMD EPYC).", "r²SCAN relaxation of the stack in our DFT code, 10 runs (377 atoms): 143 to 460 s each on 16 vCPUs (AMD EPYC, Intel Xeon)."]}